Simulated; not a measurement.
{"formula": "AgTi2S4", "space_group": "Fd-3m", "property": "plasma frequency and Fermi velocity", "method": {"name": "r²SCAN", "program": "The DFT code and BoltzTraP2 26.3.1", "known_error": "In our tests on 28 metals, its plasma frequencies missed the measured ones by 13% in the median and were mostly too high, most of all in the magnets Fe and FeSn, at 1.7 and 2.6 times the measured."}, "notes": ["BoltzTraP2 interpolated the bands from 455 irreducible k-points. The sums over the Fermi surface are at 300 K, without spin–orbit coupling. The plasma frequency is Drude's, unscreened. All electrons are taken to have one mean free path λ, which isn't calculated. Correlations that make electrons heavier are left out.", "These are the figures of the magnetic order that is given, and can change much with that order.", "The remaining notes are on the crystal's structure and ground state.", "Without a U, r²SCAN can turn an insulating sulfide or selenide with moments into a metal, as r²SCAN did GaV₄S₈ in our tests, though most such metals had no gap in HSE06 either."], "caution": "The crystal's structure or ground state is in some doubt; see the notes after the results.", "values": {"plasma_frequency_eV": 1.78, "rms_fermi_velocity_1e5_m_per_s": 2.54, "resistivity_times_mean_free_path_1e-16_ohm_m2": 40.7, "spin_polarisation_of_current_percent": 70}, "structure": {"origin_choice": 2, "cell": {"a": 10.309}, "sites": [["Ag", "8a", 0.125, 0.125, 0.125], ["Ti", "16d", 0.5, 0.5, 0.5], ["S", "32e", 0.2615, 0.2615, 0.2615]], "relaxed_in": "r²SCAN", "starting_structure": "a calculated one, made by putting other elements into a structure from the Materials Project or the Crystallography Open Database and relaxing it with the learned potential PET-OMat"}, "ground_state": {"method": "r²SCAN", "program": "dft", "energy_above_hull_meV_per_atom": 23, "magnetic_order": "ferromagnetic"}, "notes_on_the_results": {"notes": ["The mean plasma frequency is 1.64 eV for the majority spin and 0.69 eV for the minority spin, which add in squares. In these sums the two spins have 0.32 and 0.05 states per eV and atom, with root-mean-square velocities of 2.53 and 2.57 × 10⁵ m/s. With one relaxation time, the current's spin polarisation is 70%, in favour of the majority spin.", "The remaining notes are on the crystal's structure and ground state.", "DFT often gives a metal weak moments that the real one lacks, so this one's may not be real."]}, "run_times": {"this_property": ["r²SCAN single point with band energies, 9 runs (14 atoms, 8×8×8 k-mesh, spin-polarised): from 12 s (bands at 20 k-points) to 55 s (bands at 320 k-points) on 16 vCPUs (AMD EPYC), summing to 4.2 min.", "BoltzTraP2, band interpolation and Boltzmann transport, 5 runs (14 atoms, 9 bands): from 3 s (20 irreducible k-points) to 9 s (455 irreducible k-points) on 4 vCPUs (AMD EPYC), summing to 24 s.", "Together these used 69 vCPU-minutes."]}}